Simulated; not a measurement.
{"series": "W(C6H6)2* (C6H6 is benzene, C6H6), on the clean faces of conductors", "what_changes": "the face", "about": "These values are gathered from the members' own records, and the series may have further members that aren't given here. A pair of members is compared in the methods that have both. The methods disagree on it if two put it in opposite orders, each by more than any stated margin, and it's otherwise too close to tell if one is within that margin. Signs are counted likewise. A percentage is null where the mean size is within the margin. Agreement between methods doesn't show that they're right.", "quantities": [{"quantity": "the energy of W(C6H6)2(g) → W(C6H6)2*, in eV", "methods_and_checks": ["Plane-wave PAW DFT. rev-vdW-DF2 made the structures and vibrations, from starts that learned potentials proposed, and r²SCAN+rVV10, optB88-vdW and RPBE are single points on those structures. optB88-vdW is close kin to rev-vdW-DF2, so their agreement shows little, and RPBE has no dispersion, so it binds large fragments too weakly. A star marks what is adsorbed. Each fragment is alone in its cell on a clean face, where a film that grows is crowded and rough. Energies are electronic, with no zero-point energy unless they say so. Against 9 binding energies of H, O and small molecules on Ru, Rh and Ir, derived from measurements, the mean absolute error was 0.33 eV (29% of the mean size) in rev-vdW-DF2, 0.49 (43%) in r²SCAN+rVV10, 0.33 (29%) in optB88-vdW and 0.29 (25%) in RPBE. In rev-vdW-DF2, all of them were too strong. RPBE's error is mostly that of NH₃ and two alkanes, which it binds too weakly or not at all. In rev-vdW-DF2, 7 differences between them of over 0.2 eV (0.61 on average) were 25% off, and 100% had the right sign. So rev-vdW-DF2 missed our pass mark (0.2 eV and 25%, with differences under 50% off and 85% right in sign). Trends between faces are barely tested. No measured case had a halogen, a precursor or a large ligand, or was on Mo or a compound. In all 26 whole reactions that were checked against tabulated enthalpies (of metal halides, carbonyls and RuO₄), all four methods put the way from the gaseous precursor to the film too far uphill, by a mean 1.6 to 1.9 eV a molecule (47% to 57% of the mean size). Their spread doesn't show this error, and how it's shared among the steps is unknown."], "members": [{"member": "W(110)", "rev-vdW-DF2": -1.89, "r²SCAN+rVV10": -2.2, "optB88-vdW": -1.69, "RPBE": -0.03}, {"member": "tetragonal WSi₂(112)", "rev-vdW-DF2": -1.26, "r²SCAN+rVV10": -1.39, "optB88-vdW": -1.35, "RPBE": 0.08}], "agreement": {"margin": 0.05, "all methods but RPBE": {"on_each_member's_sign": {"agree": 2, "disagree": 0}, "on_each_pair's_order": {"agree": 1, "disagree": 0}}, "all methods": {"on_each_member's_sign": {"agree": 0, "disagree": 1, "too_close_to_tell": 1}, "on_each_pair's_order": {"agree": 1, "disagree": 0}}, "r²SCAN+rVV10 against rev-vdW-DF2": {"on_each_member's_sign": {"agree": 2, "disagree": 0}, "on_each_pair's_order": {"agree": 1, "disagree": 0}, "mean_difference": -0.22, "mean_absolute_difference_as_percent_of_the_mean_size": 14.0, "mean_absolute_difference_in_changes_between_members_as_percent_of_their_mean_size": 28.6}, "optB88-vdW against rev-vdW-DF2": {"on_each_member's_sign": {"agree": 2, "disagree": 0}, "on_each_pair's_order": {"agree": 1, "disagree": 0}, "mean_difference": 0.055, "mean_absolute_difference_as_percent_of_the_mean_size": 9.2, "mean_absolute_difference_in_changes_between_members_as_percent_of_their_mean_size": 46.0}, "RPBE against rev-vdW-DF2": {"on_each_member's_sign": {"agree": 0, "disagree": 1, "too_close_to_tell": 1}, "on_each_pair's_order": {"agree": 1, "disagree": 0}, "mean_difference": 1.6, "mean_absolute_difference_as_percent_of_the_mean_size": 101.6, "mean_absolute_difference_in_changes_between_members_as_percent_of_their_mean_size": 82.5}}}]}